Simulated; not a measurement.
{"formula": "Ni6BAs2", "space_group": "P-62m", "property": "Bader charges", "method": {"name": "r²SCAN, with Bader's analysis of the density", "program": "our DFT code", "known_error": "In our tests on over 100 crystals, our DFT code's and VASP's mean charges of an element differed by 0.01 e in the median, and by about 0.3 e at most, in perchlorates, where our DFT code's match a calculation with all the electrons."}, "notes": ["Sites are numbered by element in the order of the structure's list, and are given only where an element's atoms differ by 0.05 e or more.", "A Bader charge is not an oxidation state: in a salt it's usually smaller, and in an alloy it also counts how the atoms share the space.", "Our own script averages the atoms' charges, and gives any maximum of the density on a bond between two like atoms of a non-metal or metalloid to those atoms.", "Electrons between the atoms, as in an electride, count as an atom's unless the density has a maximum there."], "structure": {"cell": {"a": 5.975, "c": 3.155}, "sites": [["Ni", "3f", 0.3776, 0, 0], ["Ni", "3g", 0.7598, 0, 0.5], ["B", "1a", 0, 0, 0], ["As", "2d", "1/3", "2/3", 0.5]], "relaxed_in": "r²SCAN", "starting_structure": "a calculated one from the Open Quantum Materials Database"}, "values": {"mean_charges_e": {"Ni": 0.14, "B": -0.28, "As": -0.27}, "charges_of_unlike_sites_e": {"Ni1": 0.2, "Ni2": 0.08}, "mean_basin_volumes_Å3": {"Ni": 10.2, "B": 7.8, "As": 14.3}}, "ground_state": {"method": "r²SCAN", "program": "our DFT code", "energy_above_hull_meV_per_atom": 0, "magnetic_order": "none"}, "run_times": {"this_property": ["Our DFT code, r²SCAN single point with Bader charges (9 atoms, 1,296 k-points): 50 s on 4 vCPUs (AMD EPYC)."]}}